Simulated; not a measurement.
{"film": "amorphous Ga–Zn oxide (Ga:Zn = 1:2)", "defect": "an oxygen vacancy", "method": "Plane-wave PAW DFT in VASP 6.6.1, with the potentials In_d, Ga_d_GW, Zn, O and H, at 450 eV, in a periodic amorphous cell of about 72 metal atoms, made self-consistent at the one k-point (¼, ¼, ¼). Each run begins with a rough one in PBEsol, which in a charged cell gives a BRMIX warning, as it starts from neutral atoms. Every run is a single point at a structure that r²SCAN relaxed in our DFT code, in a cell that a learned potential had quenched. A defect's structure is a minimum from a search about one site. It needn't be the lowest there, nor its charge the stable one. The cell has one defect for about 100 O, and a uniform background cancels any charge. Its O are matched to the perfect film's by the least movement, which also names any vacant site, and a distance from the defect is from the nearest of that site and its H. The O K edge is the absorption of X-rays by one O's 1s electron, in the dipole approximation, as the mean of three polarisations. The cell is made self-consistent, without spin, with a whole 1s electron or half of one taken from that O and from the cell, in the meta-GGA r²SCAN or LAK. With that density held, the empty levels are found at four special k-points. A line's energy is its level, plus the cost in total energy of the whole hole in the same functional, plus one constant for each method, which puts crystalline ZnO's highest peak at 537.6 eV, the median of seven published spectra, which span 1.1 eV. Lines are Gaussians, 1 eV wide at half height, and there are no vibrations or excitations of a second electron. Everything is for 528 to 548 eV. The edge is where the cross-section first reaches 0.25 Mb, the mean energy is weighted by it, and a peak is a maximum that stands out by 3% of the highest. An initial-state shift is the depth of r²SCAN's 1s level with no hole, less the mean in the perfect cell. For that, the levels of the half of the atoms that lie furthest from the defect are aligned with the perfect cell's. The O is the hydroxyl's, or at a vacancy the one within 4 Å whose level the vacancy changes most, up or down. It's compared with the O at the same site of the perfect film. A film's spectrum would be the mean over all its O. In, Ga and Zn count as bonded to O within 2.65, 2.35 and 2.5 Å, and to H within 2.45, 2.2 and 2.25, and H to O within 1.3.", "film's_making": "The film is modelled by 7 cubic, periodic and stoichiometric cells of 156 atoms, with no surface and no hydrogen of their own. A learned potential cooled each from a melt, at 30 K/ps from 1,900 to 700 K, at no pressure. Most compositions were cooled more slowly, but those like this one then tend to crystallise. 1 more of this film's cells was dropped for beginning to crystallise. r²SCAN relaxed the cells to zero pressure, though a cube keeps a shear stress of about 1 GPa, and aged them: it put a vacancy (neutral, and +2) or a proton at each O, or a hydride beside each metal atom, relaxed, undid that and relaxed again, and kept any form that was over 0.04 eV lower with no O–O or metal–metal bond. A wider search can still find lower ones. A sputtered or ALD film isn't made so, and its structure may differ.", "known_errors": "At three sites in r²SCAN with a whole hole, a 3×3×3 mesh in place of the four k-points changed the cross-section by 1% on average, and moved the edge and peaks by at most 0.1 eV, though a faint peak can come or go. No larger cell was tried, and no second code has repeated a spectrum.", "lab_check": "Six measured peaks of crystalline β-Ga₂O₃, In₂O₃ and Mg(OH)₂ were compared with our nearest ones. On the scale that we had fixed beforehand, from the highest peaks of ZnO and MgO, r²SCAN's with a whole hole were 1.0 eV off on average, or 30% of the peaks' spacing, which misses our bar of 15%. That matched different peaks of MgO, so after seeing the spectra we set the scale here on ZnO alone. On it the miss is 0.5 eV (15%) with a whole hole in either functional, which is no fresh test. Half a hole does as well on the oxides, but gives no separate first peak in the hydroxide. The heights weren't checked, and we found no measured spectrum of a film like these or of a defect.", "series": "O K edges: oxygen vacancies in amorphous Ga–Zn oxide (Ga:Zn = 1:2)", "cell": {"name": "cell 7, site 140", "atoms_with_no_defect": "Ga24 Zn48 O84", "side_Å": 12.62, "film's_density_g/cm³": 5.14}, "charge": "0", "metals_about_the_vacant_site_in_the_perfect_film": "GaZn2", "atoms_within_4_Å_of_the_defect_or_described_below,_by_their_numbers_in_this_cell,_xyz_in_Å": "the vacant site: 0.00 0.00 0.00; Zn 25: 0.68 -0.67 0.89; Ga 9: -1.24 0.95 0.28; Zn 71: 1.01 0.52 -1.32; O 82: -1.51 1.41 2.04; O 140: 1.28 -2.64 0.43; O 145: 2.19 -1.10 -1.68; O 89: 0.03 -1.40 2.63; O 105: -1.42 2.55 -0.70; O 113: -3.00 0.24 0.10; O 143: -0.14 0.48 -2.98; O 115: 2.42 -0.46 1.87; O 126: -1.96 -1.64 -1.84; O 112: 2.16 2.10 -1.46; Zn 24: 0.21 2.46 2.28; Ga 2: -0.71 -1.33 -3.12; O 79: 1.92 2.51 1.43; Zn 27: -1.62 1.89 -2.50; Zn 59: -0.20 -3.18 1.61; Ga 15: 1.64 -2.98 -1.35; Ga 1: -3.42 -0.59 -1.48; Zn 45: 1.31 -0.26 3.55; O 95: 0.35 -2.83 -2.71; Zn 28: 3.32 1.24 1.79; Zn 62: 3.88 -0.63 -0.72", "O": "atom 89", "is": "the most changed O within 4 Å", "neighbours_(and_how_many_O_each_metal_has)": "Zn at 1.95 Å (4 O), Zn at 1.95 Å (4 O), Zn at 1.99 Å (3 O), Zn at 2.06 Å (4 O)", "from_the_defect_Å": 2.98, "in_the_perfect_film": "Zn at 1.93 Å (4 O), Zn at 1.97 Å (4 O), Zn at 2.02 Å (4 O), Ga at 2.07 Å (5 O)", "moved_from_there_Å": 0.73, "initial-state_shift_in_r²SCAN_eV": -0.7, "of_which_the_change_from_the_perfect_film_eV": -0.35, "absorption_in_the_perfect_film": {"cross-section_in_Mb_at_every_0.5_eV_from_528_eV": {"r²SCAN, whole hole": "0.00 0.00 0.00 0.00 0.00 0.01 0.03 0.08 0.18 0.32 0.53 0.83 1.14 1.22 1.00 0.86 0.84 0.85 0.80 0.71 0.59 0.59 0.64 0.63 0.62 0.60 0.53 0.48 0.46 0.42 0.39 0.39 0.37 0.33 0.30 0.30 0.33 0.38 0.43 0.46 0.46", "r²SCAN, half a hole": "0.00 0.00 0.00 0.00 0.01 0.03 0.07 0.12 0.19 0.29 0.47 0.79 1.10 1.09 0.96 0.96 1.04 1.06 1.00 0.84 0.74 0.78 0.82 0.80 0.78 0.74 0.70 0.65 0.58 0.52 0.49 0.48 0.43 0.37 0.35 0.36 0.39 0.46 0.50 0.49 0.48", "LAK, whole hole": "0.00 0.00 0.00 0.00 0.00 0.01 0.04 0.11 0.21 0.37 0.58 0.87 1.12 1.12 0.91 0.81 0.82 0.83 0.77 0.66 0.55 0.56 0.61 0.59 0.59 0.57 0.51 0.48 0.45 0.40 0.37 0.38 0.37 0.33 0.30 0.30 0.32 0.38 0.44 0.46 0.44"}, "peaks_in_eV_(and_Mb)": {"r²SCAN, whole hole": "534.3 (1.24), 539.1 (0.64)", "r²SCAN, half a hole": "534.2 (1.13), 536.4 (1.07), 539.0 (0.82)", "LAK, whole hole": "534.2 (1.16), 539.0 (0.61)"}, "edge_eV": {"r²SCAN, whole hole": 532.26, "r²SCAN, half a hole": 532.32, "LAK, whole hole": 532.13}, "mean_energy_eV": {"r²SCAN, whole hole": 538.69, "r²SCAN, half a hole": 538.92, "LAK, whole hole": 538.65}}, "absorption_with_the_defect": {"cross-section_in_Mb_at_every_0.5_eV_from_528_eV": {"r²SCAN, whole hole": "0.00 0.00 0.00 0.00 0.01 0.03 0.07 0.15 0.32 0.55 0.74 0.82 0.90 0.86 0.77 0.75 0.75 0.69 0.70 0.71 0.62 0.56 0.60 0.62 0.62 0.62 0.58 0.53 0.52 0.54 0.53 0.52 0.50 0.45 0.38 0.35 0.35 0.36 0.40 0.43 0.43", "r²SCAN, half a hole": "0.00 0.00 0.00 0.01 0.04 0.06 0.11 0.21 0.36 0.55 0.69 0.81 0.87 0.86 0.86 0.88 0.82 0.83 0.87 0.79 0.67 0.67 0.71 0.74 0.77 0.75 0.68 0.64 0.67 0.69 0.67 0.65 0.59 0.50 0.45 0.44 0.42 0.44 0.48 0.48 0.48", "LAK, whole hole": "0.00 0.00 0.00 0.00 0.01 0.04 0.08 0.18 0.37 0.61 0.75 0.80 0.85 0.80 0.74 0.73 0.70 0.65 0.67 0.67 0.59 0.55 0.58 0.60 0.60 0.58 0.55 0.50 0.50 0.51 0.51 0.50 0.49 0.43 0.38 0.35 0.35 0.37 0.40 0.42 0.42"}, "peaks_in_eV_(and_Mb)": {"r²SCAN, whole hole": "534.1 (0.90), 537.3 (0.72), 539.4 (0.62)", "r²SCAN, half a hole": "535.3 (0.88), 536.9 (0.87), 540.1 (0.77), 542.4 (0.69)", "LAK, whole hole": "534.0 (0.85), 537.2 (0.68), 539.7 (0.60)"}, "edge_eV": {"r²SCAN, whole hole": 531.81, "r²SCAN, half a hole": 531.65, "LAK, whole hole": 531.71}, "mean_energy_eV": {"r²SCAN, whole hole": 538.88, "r²SCAN, half a hole": 539.08, "LAK, whole hole": 538.84}}, "change_from_the_perfect_film_eV": {"edge": {"r²SCAN, whole hole": -0.45, "r²SCAN, half a hole": -0.67, "LAK, whole hole": -0.43}, "mean energy": {"r²SCAN, whole hole": 0.2, "r²SCAN, half a hole": 0.15, "LAK, whole hole": 0.19}}, "run_times": ["r²SCAN ground state, with core levels and field gradients, in VASP, 2 runs (155 to 156 atoms): 392 to 470 s each on 16 vCPUs (AMD EPYC).", "r²SCAN single point with a core hole, and its absorption at that density, in VASP, 2 runs (155 to 156 atoms): 1,169 to 1,560 s each on 16 vCPUs (AMD EPYC, Intel Xeon).", "r²SCAN single point with half a core hole, and its absorption at that density, in VASP, 2 runs (155 to 156 atoms): 1,487 to 1,811 s each on 16 vCPUs (AMD EPYC).", "LAK single point with a core hole, and its absorption at that density, in VASP, 2 runs (155 to 156 atoms): 1,391 to 2,219 s each on 16 vCPUs (AMD EPYC, Intel Xeon).", "LAK ground state, with core levels and field gradients, in VASP, 2 runs (155 to 156 atoms): 529 to 573 s each on 16 vCPUs (AMD EPYC)."]}